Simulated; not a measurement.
{"material": "amorphous SiO₂/largely crystalline HfO₂ with an oxide layer of 50% Ga and 50% Li", "family": "dipole layers between amorphous silica and largely crystalline hafnia", "design": {"dopant": "Li", "codopant": "Ga", "share": 50}, "added_cations_1e14_per_cm2": {"Ga": 3.63, "Li": 3.63}, "method": "Learned potentials made this structure. NEP89 quenched the two films, and PET-MAD relaxed them, and then, with every mass set to 25 u, melted the middle of the stack at 5000 K, held it at 3200 K for 4.5 ps, cooled it to 1400 K in 9 ps and then to 100 K, and relaxed it. r²SCAN at 500 eV (PAW, Γ point, dipole correction) then relaxed it for up to 12 steps, towards 0.12 eV/Å. Atoms tagged 0 stayed where the potentials put them, and those tagged 2 moved as one body. The undoped stacks' and crystalline oxides' values were calculated beforehand in the DFT code, with the same PAW files. A threshold shift is the vacuum step of a blank, which is the same stack with a layer of HfO₂, less this stack's.", "check_against_measurements": "This method missed its check: for six elements, differences between mean shifts were 0.32 V off, where 0.25 was allowed and predicting no change gives 0.44. That supports a large change's direction, and not its size. The other quantities are unchecked. No measured shift was compared for Ga. No measured shift was compared for Li.", "limits": "There is no silicon channel, gate metal or fixed charge, and the layer was put at the interface by hand. The potentials have no explicit long-range electrostatics. PET-MAD's energies favour large dipoles more than r²SCAN's do, so it probably exaggerates differences between layers. The slab's free faces can set its gap. The melt's height is fixed by an assumed volume for each oxide, which the added thickness mostly repeats.", "note": "This is one small glass. Its step scatters from glass to glass by 0.6 to 1.2 V, depending on the layer, so only the mean of many is a prediction. A state's shares are as the DFT code divides it among the atoms, and another division would give other shares.", "zero_of_the_shifts": "The blank only adds HfO₂ to HfO₂, which should shift nothing, yet its vacuum step lies 0.26 ± 0.05 V from that of the stack with no layer, for an unknown cause. So the zero of these shifts is unsure by about that much, and those from the blank were mostly more negative than the measured ones.", "threshold_shift_of_all_cells_V": {"mean": -0.603, "standard_error": 0.082, "cells": 127, "mean_from_the_stack_with_no_layer": -0.336}, "r2SCAN": {"vacuum_step_hafnia_less_silica_eV": -1.806, "slab_gap_eV": 4.249, "highest_filled_state_shares": {"O": 0.94, "Si": 0.04, "Hf": 0.0, "Li": 0.02, "Ga": 0.0}, "lowest_empty_state_shares": {"O": 0.51, "Si": 0.02, "Hf": 0.34, "Li": 0.02, "Ga": 0.11}, "threshold_shift_V": 0.8, "largest_force_left_eV_per_angstrom": 0.116, "dopants": {"Ga": {"effective_coordination_number": 3.95, "oxygen_bond_angstrom": 1.853, "share_of_its_oxygens_on_Si": 0.47, "share_of_its_oxygens_on_Hf": 0.67}, "Li": {"effective_coordination_number": 2.99, "oxygen_bond_angstrom": 1.96, "share_of_its_oxygens_on_Si": 0.31, "share_of_its_oxygens_on_Hf": 0.69}}, "Si_O_Si_bridges": 40, "oxygens_on_one_Si": 16, "O_O_bonds": 0}, "structure_from_the_learned_potentials": {"cell_angstrom": [10.5, 10.5, 28.0], "elements": "O Si O Si O O O O O O Si O Si O O O O Si O Si O O O Si O O Si O O O O Si Si Si O O Si O Si O O O O O O O Si Si Si O Si O Si Si O Si O O O O Si O Si Si O O O O O O Si O O Hf O O Hf Hf Hf Hf O Hf O O Hf O Hf Hf Hf Hf O Hf O O O Hf O O Hf Hf O O O O O O O O O O O Hf Hf O O O O O Hf O Hf Hf O Hf Hf O O O Hf O O O O O O O Hf O O O O O O O Li O O Li Li Ga O O O O O O Ga Li Ga Ga", "tags": "0111001110100100101001000110011000001110001100011101000001111011111110112112122221121222211112211221122221221212112122212112111222211211111212111111111111111111", "positions_angstrom": [[3.092, 1.121, 7.595], [2.266, 10.077, 11.259], [5.367, 5.746, 9.754], [7.162, 10.481, 10.639], [2.183, 6.984, 5.803], [3.866, 6.94, 7.844], [1.438, 2.179, 9.551], [0.057, 6.518, 10.693], [3.15, 0.809, 11.86], [9.058, 6.115, 8.513], [4.702, 0.87, 12.429], [5.565, 9.463, 7.436], [1.804, 0.98, 8.56], [0.579, 4.541, 8.939], [3.583, 2.873, 5.78], [0.832, 9.074, 6.442], [9.472, 3.169, 10.42], [8.568, 6.41, 7.002], [2.16, 10.251, 9.632], [7.041, 9.083, 7.998], [3.903, 4.361, 8.078], [0.8, 9.627, 11.796], [1.005, 6.893, 8.115], [4.42, 4.039, 6.563], [9.868, 6.897, 6.113], [4.946, 7.372, 13.365], [9.141, 8.413, 14.854], [9.535, 0.22, 5.434], [8.294, 2.97, 8.063], [2.064, 3.677, 14.339], [5.758, 0.608, 11.223], [8.001, 0.454, 5.966], [0.483, 0.132, 6.168], [3.167, 1.306, 5.989], [6.786, 10.088, 5.229], [8.024, 4.979, 6.38], [2.75, 4.811, 11.343], [6.378, 5.19, 12.233], [5.724, 4.623, 10.894], [7.524, 7.674, 7.244], [7.779, 2.079, 5.788], [0.487, 0.898, 7.615], [6.945, 9.217, 9.606], [3.196, 8.805, 14.717], [7.997, 10.326, 7.496], [5.934, 3.531, 6.77], [3.774, 6.914, 6.2], [8.076, 2.779, 9.658], [2.511, 5.264, 14.222], [4.906, 10.026, 13.36], [7.532, 3.424, 6.712], [2.782, 5.835, 10.076], [3.947, 5.738, 8.951], [5.308, 9.598, 5.839], [4.627, 8.132, 5.488], [0.841, 7.464, 6.591], [4.285, 0.281, 5.422], [7.846, 1.214, 9.866], [5.476, 2.978, 16.434], [4.851, 2.193, 13.348], [0.542, 3.401, 10.059], [4.343, 5.45, 5.735], [0.053, 6.077, 9.164], [4.054, 8.652, 13.248], [6.777, 3.574, 10.235], [7.718, 8.19, 15.578], [1.411, 3.897, 11.366], [3.105, 8.731, 11.891], [9.374, 7.102, 13.956], [1.712, 0.873, 5.357], [3.712, 9.973, 15.763], [6.875, 5.221, 15.006], [3.796, 3.045, 20.765], [6.621, 1.46, 17.471], [5.104, 9.83, 16.634], [8.996, 8.292, 22.719], [3.846, 9.899, 18.711], [10.293, 3.04, 22.347], [2.382, 8.293, 21.246], [5.045, 3.041, 22.349], [6.517, 10.041, 20.957], [3.983, 2.844, 15.049], [8.977, 1.988, 14.979], [9.045, 6.54, 20.762], [9.608, 0.489, 15.952], [8.996, 1.294, 22.719], [10.293, 6.54, 22.347], [10.294, 10.04, 22.348], [7.63, 1.291, 21.244], [1.664, 7.741, 16.476], [3.547, 0.96, 15.288], [3.889, 3.144, 18.649], [4.108, 4.98, 14.62], [9.045, 10.04, 20.762], [3.747, 8.294, 22.723], [6.789, 8.48, 17.322], [10.264, 1.39, 17.882], [3.747, 4.798, 22.723], [2.381, 4.794, 21.248], [4.297, 6.582, 18.689], [5.305, 8.503, 18.862], [0.937, 4.791, 22.77], [3.747, 1.294, 22.722], [8.997, 4.792, 22.72], [1.268, 6.543, 20.958], [3.25, 6.745, 17.087], [9.047, 3.041, 20.761], [6.19, 8.29, 22.767], [2.501, 1.236, 18.984], [6.518, 3.04, 20.958], [7.885, 3.022, 17.177], [5.044, 10.04, 22.348], [0.111, 2.751, 14.092], [8.656, 5.73, 16.741], [6.189, 1.291, 22.77], [4.192, 4.043, 11.293], [1.268, 3.041, 20.96], [1.268, 10.043, 20.959], [7.631, 4.791, 21.244], [7.761, 1.418, 19.155], [2.38, 1.292, 21.248], [9.352, 6.288, 18.584], [8.163, 8.096, 18.751], [7.63, 8.292, 21.244], [6.743, 4.768, 17.084], [2.81, 4.825, 19.172], [5.028, 1.305, 18.628], [3.796, 10.042, 20.764], [5.044, 6.54, 22.348], [6.517, 6.54, 20.957], [3.796, 6.544, 20.763], [7.867, 4.796, 19.056], [5.233, 4.623, 18.501], [0.939, 8.291, 22.771], [10.445, 4.5, 18.62], [1.628, 6.3, 15.058], [9.201, 3.007, 18.71], [5.991, 6.654, 17.303], [2.763, 2.992, 16.968], [0.939, 1.29, 22.771], [9.729, 4.499, 13.847], [6.189, 4.79, 22.769], [10.33, 8.794, 15.974], [2.746, 8.297, 19.185], [1.301, 7.607, 11.487], [2.535, 5.753, 12.665], [9.261, 9.885, 14.137], [8.896, 10.224, 18.911], [1.518, 5.211, 17.954], [5.631, 5.764, 13.769], [10.443, 1.633, 12.569], [8.174, 9.963, 11.752], [0.912, 1.332, 15.577], [0.562, 6.96, 17.857], [2.562, 9.744, 16.956], [7.845, 10.431, 17.005], [1.592, 1.558, 17.334], [9.786, 5.898, 12.297], [8.713, 5.593, 14.865], [9.763, 10.473, 12.382]]}, "structure_after_r2SCAN": {"cell_angstrom": [10.5, 10.5, 28.0], "elements": "O Si O Si O O O O O O Si O Si O O O O Si O Si O O O Si O O Si O O O O Si Si Si O O Si O Si O O O O O O O Si Si Si O Si O Si Si O Si O O O O Si O Si Si O O O O O O Si O O Hf O O Hf Hf Hf Hf O Hf O O Hf O Hf Hf Hf Hf O Hf O O O Hf O O Hf Hf O O O O O O O O O O O Hf Hf O O O O O Hf O Hf Hf O Hf Hf O O O Hf O O O O O O O Hf O O O O O O O Li O O Li Li Ga O O O O O O Ga Li Ga Ga", "tags": "0111001110100100101001000110011000001110001100011101000001111011111110112112122221121222211112211221122221221212112122212112111222211211111212111111111111111111", "positions_angstrom": [[3.092, 1.121, 7.595], [2.384, 9.973, 11.202], [5.368, 5.711, 9.756], [7.254, 10.44, 10.618], [2.183, 6.984, 5.803], [3.866, 6.94, 7.844], [1.429, 2.162, 9.56], [0.082, 6.462, 10.677], [3.245, 0.704, 11.843], [9.058, 6.115, 8.513], [4.807, 0.781, 12.375], [5.565, 9.463, 7.436], [1.804, 0.98, 8.56], [0.59, 4.519, 8.905], [3.583, 2.873, 5.78], [0.832, 9.074, 6.442], [9.462, 3.206, 10.418], [8.568, 6.41, 7.002], [2.199, 10.237, 9.599], [7.041, 9.083, 7.998], [3.903, 4.361, 8.078], [0.946, 9.458, 11.754], [1.005, 6.893, 8.115], [4.42, 4.039, 6.563], [9.868, 6.897, 6.113], [5.155, 7.265, 13.233], [9.355, 8.181, 14.74], [9.535, 0.22, 5.434], [8.294, 2.97, 8.063], [2.183, 3.534, 14.268], [5.846, 0.582, 11.156], [8.001, 0.454, 5.966], [0.483, 0.132, 6.168], [3.167, 1.306, 5.989], [6.786, 10.088, 5.229], [8.024, 4.979, 6.38], [2.771, 4.758, 11.312], [6.435, 5.018, 12.172], [5.723, 4.53, 10.837], [7.524, 7.674, 7.244], [7.779, 2.079, 5.788], [0.487, 0.898, 7.615], [6.99, 9.183, 9.6], [3.382, 8.645, 14.58], [7.997, 10.326, 7.496], [5.934, 3.531, 6.77], [3.774, 6.914, 6.2], [8.092, 2.741, 9.646], [2.618, 5.128, 14.187], [5.062, 9.922, 13.273], [7.532, 3.424, 6.712], [2.787, 5.82, 10.078], [3.947, 5.738, 8.951], [5.308, 9.598, 5.839], [4.627, 8.132, 5.488], [0.841, 7.464, 6.591], [4.285, 0.281, 5.422], [7.977, 1.166, 9.87], [5.575, 2.823, 16.408], [4.961, 2.094, 13.303], [0.534, 3.394, 10.042], [4.343, 5.45, 5.735], [0.057, 6.054, 9.144], [4.236, 8.53, 13.116], [6.733, 3.466, 10.152], [7.918, 7.973, 15.443], [1.405, 3.885, 11.353], [3.281, 8.636, 11.768], [9.564, 6.874, 13.835], [1.712, 0.873, 5.357], [3.913, 9.795, 15.632], [7.009, 5.039, 14.912], [4.026, 2.811, 20.626], [6.817, 1.23, 17.331], [5.318, 9.638, 16.488], [9.226, 8.058, 22.58], [4.067, 9.701, 18.572], [10.523, 2.806, 22.208], [2.612, 8.059, 21.107], [5.275, 2.807, 22.21], [6.747, 9.807, 20.818], [4.089, 2.714, 14.992], [9.141, 1.708, 14.839], [9.275, 6.306, 20.622], [9.817, 0.245, 15.833], [9.226, 1.06, 22.58], [10.523, 6.306, 22.208], [10.524, 9.806, 22.209], [7.86, 1.057, 21.104], [1.867, 7.56, 16.465], [3.731, 0.81, 15.252], [4.118, 2.95, 18.504], [4.224, 4.86, 14.561], [9.275, 9.806, 20.623], [3.977, 8.06, 22.584], [7.002, 8.259, 17.198], [10.452, 1.167, 17.773], [3.977, 4.564, 22.584], [2.611, 4.56, 21.108], [4.511, 6.381, 18.556], [5.517, 8.311, 18.718], [1.167, 4.557, 22.63], [3.977, 1.06, 22.583], [9.227, 4.558, 22.581], [1.498, 6.309, 20.819], [3.457, 6.498, 16.963], [9.277, 2.807, 20.622], [6.42, 8.056, 22.628], [2.711, 1.022, 18.843], [6.748, 2.806, 20.819], [8.052, 2.801, 17.032], [5.274, 9.806, 22.209], [0.242, 2.548, 13.971], [8.827, 5.527, 16.633], [6.419, 1.057, 22.631], [4.189, 3.959, 11.232], [1.498, 2.807, 20.821], [1.498, 9.809, 20.82], [7.861, 4.557, 21.105], [7.951, 1.191, 19.012], [2.61, 1.058, 21.109], [9.556, 6.056, 18.462], [8.362, 7.871, 18.633], [7.86, 8.057, 21.105], [6.914, 4.558, 16.98], [3.013, 4.594, 19.044], [5.236, 1.084, 18.506], [4.026, 9.808, 20.625], [5.274, 6.306, 22.208], [6.747, 6.306, 20.818], [4.026, 6.31, 20.624], [8.081, 4.559, 18.935], [5.457, 4.438, 18.445], [1.169, 8.057, 22.632], [10.641, 4.251, 18.415], [1.73, 6.122, 15.058], [9.375, 2.789, 18.565], [6.178, 6.448, 17.183], [2.89, 2.849, 16.878], [1.169, 1.056, 22.632], [9.832, 4.27, 13.757], [6.419, 4.556, 22.63], [10.515, 8.553, 15.892], [2.957, 8.082, 19.032], [1.378, 7.506, 11.446], [2.617, 5.679, 12.653], [9.513, 9.648, 14.024], [9.105, 9.999, 18.766], [1.729, 4.959, 17.794], [5.746, 5.633, 13.708], [10.604, 1.471, 12.417], [8.246, 9.897, 11.737], [1.089, 1.158, 15.467], [0.774, 6.75, 17.823], [2.782, 9.523, 16.835], [8.054, 10.206, 16.89], [1.762, 1.393, 17.228], [9.888, 5.691, 12.223], [8.853, 5.4, 14.763], [9.892, 10.314, 12.282]]}, "run_times": ["melt and quench of 2 cells with the learned potential PET-MAD, 64 runs (160 atoms): 3,092 to 6,317 s each on 4 vCPUs (AMD EPYC, Intel Xeon).", "r²SCAN relaxation, 128 runs (160 atoms): 94 to 675 s each on 16 vCPUs (AMD EPYC, Intel Xeon).", "HSE06 single point, 4 runs (160 atoms): 408 to 799 s each on 16 vCPUs (AMD EPYC, Intel Xeon)."]}